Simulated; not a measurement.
{"formula": "CaBi(BO3)2", "space_group": "R-3", "property": "magnetic ground state among collinear orders", "method": {"name": "r²SCAN", "program": "dft", "known_error": "On insulators without a U in our tests, it told rightly whether a magnet has a net moment or is an antiferromagnet in 124 of 135, missed measured ordered moments by 0.4 μB on average, and gave an order to 9 of 22 that really have none. Its competing phases and elements may have used any of our builds. Put on one zero, their energies agreed within 0.13 meV per atom in nine of ten, but about one magnetic run in fifty ended in another state."}, "notes": ["The moments are spins alone, and a site's is that within a sphere whose radius is about 0.4 of its atom's shortest bond.", "The values leave out spin–orbit coupling."], "caution": "Some of these results are doubtful; see the notes after them.", "values": {"magnetic_order": "antiferromagnetic", "kind_of_order_is_decided_in_this_method": true, "net_moment_μB_per_formula_unit": 0.0, "site_moments_μB": {"Bi": [0.12, -0.12], "O": [0.1, -0.1]}, "list_of_orders": [{"order": "the ground state's order (spins opposed in none of the O–O pairs at 2.38 Å, none at 3.23 Å and all at 3.26 Å)", "energy_meV_per_magnetic_atom": -0.1}, {"order": "parallel spins", "energy_meV_per_magnetic_atom": 0}, {"order": "spins opposed in 2/3 of the O–O pairs at 2.38 Å, none at 3.23 Å and 1/3 at 3.26 Å", "energy_meV_per_magnetic_atom": 1.2}, {"order": "spins opposed in 2/3 of the O–O pairs at 2.38 Å, none at 3.23 Å and 2/3 at 3.26 Å", "energy_meV_per_magnetic_atom": 1.3}]}, "structure": {"cell": {"a": 5.021, "c": 16.737}, "sites": [["Ca", "3a", 0, 0, 0], ["Bi", "3b", 0, 0, 0.5], ["B", "6c", 0, 0, 0.2445], ["O", "18f", 0.0023, 0.2752, 0.246]], "relaxed_in": "r²SCAN", "starting_structure": "a calculated one from the Alexandria database"}, "ground_state": {"method": "r²SCAN", "program": "dft", "energy_above_hull_meV_per_atom": 45}, "notes_on_the_results": {"notes": ["By their coarse meshes of k-points, the list's energies can be several meV off.", "Spins are parallel out to 3.23 Å, and opposed in all of the O–O pairs at 3.26 Å and in all at 3.46 Å. Each spin is spread over several atoms or lies between them. The spin density's absolute value adds up to 1.11 μB per formula unit, and the moments within atomic spheres, without their signs, to 0.72. The state that counts as parallel spins has a net moment of 1.00 μB per formula unit.", "This is the lowest state found from five collinear starts. The list's distances and energies, per Bi or O atom, are from rougher runs with fewer k-points, on the structure relaxed from parallel spins. With the full k-points, and relaxed only where that promised a gain, this state lies 0.3 meV per Bi or O atom below parallel spins. Relaxing this order promised next to no gain, so its structure is the one to which the parallel start relaxed. The list leaves out the starts that lost their opposed spins, or that were compared only on other k-points. On the structure relaxed from parallel spins, this order lies 0.3 meV per Bi or O atom below them with the full k-points, and 0.3 below them with a finer mesh.", "In r²SCAN, a gap as narrow as this crystal's is often half the real one, or less.", "By the formula's charges, its Bi has a partly filled s shell, so in the real crystal those ions may split into two valences, and have no moments. In our tests the lowest forms of BaBiO₃, SrBiO₃ and BiO₂ had two Bi sites and no moments."]}}